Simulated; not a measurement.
{"formula": "SrCo(SeO4)2", "space_group": "R-3", "property": "surface energy and band edges", "of": {"face": "(1 1 -2 12)", "termination": "O (out of SrCoSe2O6), with O at 0.14 Å, SrCoSe2O5 (out of SrCoSe2O6) at 1.39 Å and O at 1.60 Å beneath it as cut"}, "method": {"name": "r²SCAN+U (U = 2.3 eV on Co) on a slab", "program": "dft"}, "notes": ["The cut isn't flat, but goes round some atoms.", "The cut breaks 11.4 Sr–O (2.88 to 2.90 Å) and 5.7 Co–O (2.10 Å) bonds per nm², for the two new faces together.", "The slab is bare and stoichiometric. A learned potential (PET-OMat) chose its cut and starting positions, from which r²SCAN+U relaxed it, with its middle held.", "The remaining notes are on the crystal's structure and ground state.", "In our tests on oxides, the gap in r²SCAN with a U missed measured ones by 0.5 eV on average, and was about as often too wide as too narrow.", "r²SCAN+U can choose the wrong magnetic order, or give one to a crystal that really has none."], "caution": "Some of these results are doubtful; see the notes after them.", "structure": {"cell": {"a": 4.963, "c": 21.615}, "sites": [["Sr", "3a", 0, 0, 0], ["Co", "3b", 0, 0, 0.5], ["Se", "6c", 0, 0, 0.2451], ["O", "6c", 0, 0, 0.3214], ["O", "18f", -0.0013, 0.3191, 0.224]], "relaxed_in": "r²SCAN+U (U = 2.3 eV on Co)", "starting_structure": "a calculated one from the Alexandria database", "slab": {"atoms": 144, "thickness_A": 17.5, "surface_cell": {"a": 8.6, "b": 12.6, "gamma": 76.9}}}, "values": {"surface_energy_J_per_m2": null, "ionisation_energy_eV": null, "electron_affinity_eV": null}, "ground_state": {"method": "r²SCAN+U", "program": "dft", "energy_above_hull_meV_per_atom": 51, "magnetic_order": "ferromagnetic", "kind_of_order_is_decided_in_this_method": false}, "notes_on_the_results": {"notes": ["More than 3.5 Å below the face, neighbouring atoms move 0.8 Å against each other as the slab relaxes, so it may no longer be a piece of this crystal. So its figures are unreliable, and none is given as a value.", "In the slab's middle, the orbitals that have a U started from the crystal's own filling. Near its faces they went on from a thinner slab's, which had started from that too. The free atoms were slightly shaken. Some or all of the outer Co ions ended in another filling than the crystal's. The outer ions' other fillings weren't searched, and one may lie lower.", "The remaining notes are on the crystal's structure and ground state.", "The magnetic order is undecided, since the lowest states are too close to rank with confidence."], "on_the_method": {"known_error": "None applies, since it gives no value."}}, "run_times": {"this_property": ["The learned potential PET-OMat, first guess at the structure, which DFT may not use (12 atoms): 10 s on 4 vCPUs (Intel Xeon).", "The learned potential PET-OMat, screening and relaxations of candidate slabs, 3 runs (at most 96 atoms): from 1.7 min (1 face) to 9.4 min (15 faces) on 16 vCPUs (AMD EPYC), summing to 15 min.", "r²SCAN+U relaxation in a fixed cell, 9 runs (spin-polarised): from 32 s (12 atoms, 102 k-points, 5 steps) to 24 min (144 atoms, 4 k-points, cell with vacuum, 10 steps) on 16 vCPUs, summing to 52 min.", "r²SCAN+U single point (12 atoms, 120 k-points, spin-polarised): 40 s on 4 vCPUs (Intel Xeon).", "r²SCAN+U single point, 9 runs (spin-polarised): from 18 s (12 atoms, 102 k-points) to 9.8 min (144 atoms, 6 k-points, cell with vacuum) on 16 vCPUs (Intel Xeon), summing to 26 min.", "r²SCAN+U single point with band energies, 3 runs (spin-polarised, cell with vacuum): from 4.7 min (72 atoms, 15 k-points, bands at 22 k-points) to 29 min (144 atoms, 6 k-points, bands at 17 k-points) on 16 vCPUs (Intel Xeon), summing to 46 min.", "r²SCAN+U single point with band energies, 2 runs (12 atoms, bands at 1 k-point, spin-polarised): 13 s (32 k-points) and 13 s (49 k-points) on 4 vCPUs (Intel Xeon).", "HSE06 single point (12 atoms, 32 k-points, spin-polarised): 20 s on 16 vCPUs (AMD EPYC).", "HSE06 single point (48 atoms, 6 k-points, spin-polarised, cell with vacuum): 82 min on 16 vCPUs (Intel Xeon).", "Together these used 59 vCPU-hours.", "These runs were for 3 cuts of its faces together."]}}